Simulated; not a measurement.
{"formula": "Sr2CoTaO6", "space_group": "Fm-3m", "property": "quasiparticle band gap", "method": {"name": "G₀W₀ from r²SCAN with the DFT code's correction for the incomplete basis, without phonons or spin–orbit coupling, but for the values that name the coupling", "program": "The DFT code, with the basis correction from", "known_error": "In our tests on 9 compounds of Fe, Co or Ni, G₀W₀ from r²SCAN with the basis correction and the self-energy's diagonal alone missed 9 measured band gaps by 0.3 eV on average (by 35% in the median) and by 0.4 at worst, and was too wide in 8 and too narrow in 1. Spin–orbit coupling was included in 7 of those tests."}, "notes": ["If the gap lies between d levels of Co, it is among the least sure in GW, and can change by over 0.5 eV with the functional that GW starts from.", "For the gap with spin–orbit coupling, each band edge is moved as the coupling moves it in r²SCAN.", "Excitons absorb light below this gap: by some tens of meV in a covalent semiconductor, by up to several tenths of an eV in an oxide, and by 1 to 4 eV where molecular ions or separate groups, such as NO₂⁻ or VO₄³⁻, hold them."], "structure": {"cell": {"a": 7.773}, "sites": [["Sr", "8c", 0.25, 0.25, 0.25], ["Co", "4a", 0, 0, 0], ["Ta", "4b", 0.5, 0.5, 0.5], ["O", "24e", 0.2464, 0, 0]], "relaxed_in": "r²SCAN+U (U = 2.3 eV on Co)", "starting_structure": "a calculated one from the Open Quantum Materials Database"}, "values": {"band_gap_eV": 2.89, "gap_type": "direct, or nearly so", "valence_top_at": "X", "conduction_bottom_at": "X", "least_direct_gap_eV": 2.89, "numerical_error_eV": 0.25, "quasiparticle_weight_at_valence_top": 0.7, "quasiparticle_weight_at_conduction_bottom": 0.71, "gap_between_the_same_states_in_r²SCAN_eV": 1.69, "gap_between_the_same_states_with_bare_exchange_eV": 17.1, "band_gap_with_spin_orbit_eV": 2.86, "least_direct_gap_with_spin_orbit_eV": 2.86}, "ground_state": {"method": "r²SCAN+U", "program": "dft", "energy_above_hull_meV_per_atom": 0, "band_gap_eV": 2.6, "band_gap_with_spin_orbit_eV": 2.57, "magnetic_order": "none"}, "notes_on_the_results": {"notes": ["G₀W₀ starts from r²SCAN without the U, whose gap on this structure is 1.69 eV.", "Other k-points, in another valley or along a flat band, lie so near an edge in energy that whether the gap is direct is too close to tell. Taken at face value, the valence band is 0.01 eV lower at W than at X, and the conduction band is about as high at Γ as at X.", "On 64 k-points, with the screening and the empty bands cut off at 100 eV, G₀W₀'s gap is an unconverged 3.10 eV between the final edge states. Extrapolating the mesh, from 27 and 64 points, changes that by +0.03 eV. The DFT code's own correction for the incomplete basis, taken from two further runs on that finer mesh, one without it and one with it and with the program's own choice of bands and screening cutoff, changes it by −0.23 eV. The numerical error is about ±0.25 eV, mostly from the basis. The basis's share of that error isn't measured for this crystal, but is taken as 40% of the correction, and at least 0.25 eV.", "The compact d levels of Co converge very slowly with the basis in GW, so where they form a band edge, the gap rests on the DFT code's correction for that basis, and may be off by a few tenths of an eV. Its accuracy isn't established for Co, where the error may be larger.", "As is usual, this G₀W₀ takes only the self-energy's diagonal, and linearises the quasiparticle equation. The weights Z are from the runs without the basis correction.", "The DFT code gives the quasiparticle levels and their correction for the basis, and our own scripts extrapolate them in k-points and interpolate them onto a denser mesh of k-points."]}, "run_times": {"this_property": ["G₀W₀@r²SCAN quasiparticle energies with their ground state, 2 runs (10 atoms, 310 bands, 100 eV screening cutoff): 9 s (3×3×3 k-mesh) and 19 s (4×4×4 k-mesh) on 4 vCPUs (AMD EPYC).", "r²SCAN+U single point with band energies (10 atoms, 7×7×7 k-mesh, bands at 6 k-points): 9 s on 4 vCPUs (AMD EPYC).", "G₀W₀@r²SCAN quasiparticle energies without the basis correction, with their ground state (10 atoms, 4×4×4 k-mesh, 310 bands, 100 eV screening cutoff): 17 s on 4 vCPUs (Intel Xeon).", "G₀W₀@r²SCAN quasiparticle energies with the basis correction, with their ground state (10 atoms, 4×4×4 k-mesh, 222 bands, 100 eV screening cutoff): 18 s on 4 vCPUs (Intel Xeon).", "r²SCAN single point, 2 runs (10 atoms): 4 s (5×5×5 k-mesh) and 6 s (7×7×7 k-mesh) on 4 vCPUs (AMD EPYC).", "r²SCAN single point with band energies, 2 runs (10 atoms, 5×5×5 k-mesh): 5 s (bands at 6 k-points) and 7 s (bands at 33 k-points) on 4 vCPUs (AMD EPYC).", "r²SCAN+SOC single point with band energies (10 atoms, 5×5×5 k-mesh, with a search for the band edges over many further k-points): 7 s on 16 vCPUs (AMD EPYC).", "Together these used 8.1 vCPU-minutes."]}}